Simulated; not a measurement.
{"series": "CH2NCH2* → CH2NCH* + H*, on the clean faces of conductors", "what_changes": "the face", "about": "These values are gathered from the members' own records, and the series may have further members that aren't given here. A pair of members is compared in the methods that have both. The methods disagree on it if two put it in opposite orders, each by more than any stated margin, and it's otherwise too close to tell if one is within that margin. Signs are counted likewise. A percentage is null where the mean size is within the margin. Agreement between methods doesn't show that they're right.", "quantities": [{"quantity": "the reaction's energy, in eV", "methods_and_checks": ["Plane-wave PAW DFT. rev-vdW-DF2 made the structures and vibrations, from starts that learned potentials proposed, and r²SCAN+rVV10, optB88-vdW and RPBE are single points on those structures. optB88-vdW is close kin to rev-vdW-DF2, so their agreement shows little, and RPBE has no dispersion, so it binds large fragments too weakly. A star marks what is adsorbed. Each fragment is alone in its cell on a clean face, where a film that grows is crowded and rough. Energies are electronic, with no zero-point energy unless they say so. Against 9 binding energies of H, O and small molecules on Ru, Rh and Ir, derived from measurements, the mean absolute error was 0.33 eV (29% of the mean size) in rev-vdW-DF2, 0.49 (43%) in r²SCAN+rVV10, 0.33 (29%) in optB88-vdW and 0.29 (25%) in RPBE. In rev-vdW-DF2, all of them were too strong. RPBE's error is mostly that of NH₃ and two alkanes, which it binds too weakly or not at all. In rev-vdW-DF2, 7 differences between them of over 0.2 eV (0.61 on average) were 25% off, and 100% had the right sign. So rev-vdW-DF2 missed our pass mark (0.2 eV and 25%, with differences under 50% off and 85% right in sign). Trends between faces are barely tested. No measured case had a halogen, a precursor or a large ligand, or was on Mo or a compound."], "members": [{"member": "CoAl(110)", "rev-vdW-DF2": -0.22, "r²SCAN+rVV10": -0.33, "optB88-vdW": -0.12, "RPBE": -0.14}, {"member": "Cu(111)", "rev-vdW-DF2": 0.62, "r²SCAN+rVV10": 0.59, "optB88-vdW": 0.66, "RPBE": 0.53}, {"member": "Ir(111)", "rev-vdW-DF2": -0.25, "r²SCAN+rVV10": -0.25, "optB88-vdW": -0.24, "RPBE": -0.37}, {"member": "NiSi(111)", "rev-vdW-DF2": 0.15, "r²SCAN+rVV10": 0.05, "optB88-vdW": 0.15, "RPBE": 0.25}, {"member": "Ni₂Al₃(10-11)", "rev-vdW-DF2": 0.1, "r²SCAN+rVV10": 0.07, "optB88-vdW": 0.04, "RPBE": 0.12}, {"member": "Pt(111)", "rev-vdW-DF2": -0.06, "r²SCAN+rVV10": -0.14, "optB88-vdW": 0.03, "RPBE": -0.09}, {"member": "tetragonal MoSi₂(110)", "rev-vdW-DF2": 0.15, "r²SCAN+rVV10": 0.22, "optB88-vdW": 0.13, "RPBE": 0.19}, {"member": "tetragonal MoSi₂(112)", "rev-vdW-DF2": 0.3, "r²SCAN+rVV10": 0.27, "optB88-vdW": 0.28, "RPBE": 0.31}, {"member": "tetragonal WSi₂(112)", "rev-vdW-DF2": 0.28, "r²SCAN+rVV10": 0.24, "optB88-vdW": 0.27, "RPBE": 0.29}, {"member": "β-Mo₂N(001)", "note": "CH2NCH2* had the program's warning on its electronic state: density in vacuum. CH2NCH* had the program's warning on its electronic state: density in vacuum.", "rev-vdW-DF2": -0.16, "r²SCAN+rVV10": -0.12, "optB88-vdW": -0.1, "RPBE": -0.1}, {"member": "δ-Ni₂Si(100)", "rev-vdW-DF2": 0.42, "r²SCAN+rVV10": 0.42, "optB88-vdW": 0.43, "RPBE": 0.29}, {"member": "η₂-CuAl(001)", "rev-vdW-DF2": 0.52, "r²SCAN+rVV10": 0.57, "optB88-vdW": 0.43, "RPBE": 0.54}], "agreement": {"margin": 0.05, "all methods but RPBE": {"on_each_member's_sign": {"agree": 9, "disagree": 0, "too_close_to_tell": 3}, "on_each_pair's_order": {"agree": 54, "disagree": 1, "too_close_to_tell": 11}}, "all methods": {"on_each_member's_sign": {"agree": 9, "disagree": 0, "too_close_to_tell": 3}, "on_each_pair's_order": {"agree": 49, "disagree": 2, "too_close_to_tell": 15}}, "r²SCAN+rVV10 against rev-vdW-DF2": {"on_each_member's_sign": {"agree": 11, "disagree": 0, "too_close_to_tell": 1}, "on_each_pair's_order": {"agree": 57, "disagree": 0, "too_close_to_tell": 9}, "mean_difference": -0.0217, "mean_absolute_difference_as_percent_of_the_mean_size": 18.0, "mean_absolute_difference_in_changes_between_members_as_percent_of_their_mean_size": 19.7}, "optB88-vdW against rev-vdW-DF2": {"on_each_member's_sign": {"agree": 10, "disagree": 0, "too_close_to_tell": 2}, "on_each_pair's_order": {"agree": 58, "disagree": 0, "too_close_to_tell": 8}, "mean_difference": 0.00917, "mean_absolute_difference_as_percent_of_the_mean_size": 15.8, "mean_absolute_difference_in_changes_between_members_as_percent_of_their_mean_size": 19.3}, "RPBE against rev-vdW-DF2": {"on_each_member's_sign": {"agree": 12, "disagree": 0}, "on_each_pair's_order": {"agree": 53, "disagree": 0, "too_close_to_tell": 13}, "mean_difference": -0.0025, "mean_absolute_difference_as_percent_of_the_mean_size": 22.0, "mean_absolute_difference_in_changes_between_members_as_percent_of_their_mean_size": 25.5}}}, {"quantity": "the barrier, as the rise from the reactants to the highest of them, the top and the products, in eV", "methods_and_checks": ["Plane-wave PAW DFT. rev-vdW-DF2 made the structures and vibrations, from starts that learned potentials proposed, and r²SCAN+rVV10, optB88-vdW and RPBE are single points on those structures. optB88-vdW is close kin to rev-vdW-DF2, so their agreement shows little, and RPBE has no dispersion, so it binds large fragments too weakly. A star marks what is adsorbed. Each fragment is alone in its cell on a clean face, where a film that grows is crowded and rough. Energies are electronic, with no zero-point energy unless they say so. Against 15 barriers of small molecules on Ru, Rh, Ir and NiAl, derived from measurements (three are those of functionals that match molecular beams, one of them RPBE), the mean absolute error was 0.41 eV (46% of the mean size) in rev-vdW-DF2, 0.50 (55%) in r²SCAN+rVV10, 0.35 (39%) in optB88-vdW and 0.16 (18%) in RPBE. On average rev-vdW-DF2 put the 7 from the gas 0.56 eV (77%) too low, the 5 splittings on the surface 0.29 eV (31%) too low and the 3 recombinations 0.28 eV (22%) too high. In rev-vdW-DF2, 29 differences between them of over 0.2 eV (0.87 on average) were 58% off, and 86% had the right sign. So rev-vdW-DF2 missed our pass mark (0.2 eV and 25%, with differences under 50% off and 85% right in sign). RPBE met it. Trends between faces are barely tested. No measured case had a halogen, a precursor or a large ligand, or was on Mo or a silicide."], "members": [{"member": "CoAl(110)", "rev-vdW-DF2": 0.52, "r²SCAN+rVV10": 0.43, "optB88-vdW": 0.64, "RPBE": 0.61}, {"member": "Cu(111)", "rev-vdW-DF2": 1.24, "r²SCAN+rVV10": 1.32, "optB88-vdW": 1.27, "RPBE": 1.12}, {"member": "Ir(111)", "rev-vdW-DF2": 0.48, "r²SCAN+rVV10": 0.49, "optB88-vdW": 0.52, "RPBE": 0.36}, {"member": "NiSi(111)", "rev-vdW-DF2": 1.24, "r²SCAN+rVV10": 1.27, "optB88-vdW": 1.32, "RPBE": 1.3}, {"member": "Ni₂Al₃(10-11)", "rev-vdW-DF2": 0.74, "r²SCAN+rVV10": 0.73, "optB88-vdW": 0.74, "RPBE": 0.83}, {"member": "Pt(111)", "rev-vdW-DF2": 0.78, "r²SCAN+rVV10": 0.77, "optB88-vdW": 0.87, "RPBE": 0.76}, {"member": "tetragonal MoSi₂(110)", "rev-vdW-DF2": 0.56, "r²SCAN+rVV10": 0.64, "optB88-vdW": 0.57, "RPBE": 0.59}, {"member": "tetragonal MoSi₂(112)", "rev-vdW-DF2": 1.14, "r²SCAN+rVV10": 1.2, "optB88-vdW": 1.2, "RPBE": 1.28}, {"member": "tetragonal WSi₂(112)", "rev-vdW-DF2": 1.15, "r²SCAN+rVV10": 1.2, "optB88-vdW": 1.21, "RPBE": 1.29}, {"member": "β-Mo₂N(001)", "note": "CH2NCH2* had the program's warning on its electronic state: density in vacuum. CH2NCH* had the program's warning on its electronic state: density in vacuum. The top had the program's warning on its electronic state: density in vacuum.", "rev-vdW-DF2": 0.45, "r²SCAN+rVV10": 0.47, "optB88-vdW": 0.47, "RPBE": 0.47}, {"member": "δ-Ni₂Si(100)", "rev-vdW-DF2": 0.84, "r²SCAN+rVV10": 0.79, "optB88-vdW": 0.91, "RPBE": 0.93}, {"member": "η₂-CuAl(001)", "note": "On the lowest proposed path DFT couldn't converge this step's saddle, so the barrier is only an estimate, which may be too high or too low.", "rev-vdW-DF2": 0.97, "r²SCAN+rVV10": 0.94, "optB88-vdW": 0.97, "RPBE": 1.05}], "agreement": {"margin": 0.05, "all methods but RPBE": {"on_each_member's_sign": {"agree": 12, "disagree": 0}, "on_each_pair's_order": {"agree": 57, "disagree": 2, "too_close_to_tell": 7}}, "all methods": {"on_each_member's_sign": {"agree": 12, "disagree": 0}, "on_each_pair's_order": {"agree": 53, "disagree": 5, "too_close_to_tell": 8}}, "r²SCAN+rVV10 against rev-vdW-DF2": {"on_each_member's_sign": {"agree": 12, "disagree": 0}, "on_each_pair's_order": {"agree": 58, "disagree": 0, "too_close_to_tell": 8}, "mean_difference": 0.0117, "mean_absolute_difference_as_percent_of_the_mean_size": 5.1, "mean_absolute_difference_in_changes_between_members_as_percent_of_their_mean_size": 17.4}, "optB88-vdW against rev-vdW-DF2": {"on_each_member's_sign": {"agree": 12, "disagree": 0}, "on_each_pair's_order": {"agree": 58, "disagree": 0, "too_close_to_tell": 8}, "mean_difference": 0.0483, "mean_absolute_difference_as_percent_of_the_mean_size": 5.7, "mean_absolute_difference_in_changes_between_members_as_percent_of_their_mean_size": 12.6}, "RPBE against rev-vdW-DF2": {"on_each_member's_sign": {"agree": 12, "disagree": 0}, "on_each_pair's_order": {"agree": 56, "disagree": 2, "too_close_to_tell": 8}, "mean_difference": 0.04, "mean_absolute_difference_as_percent_of_the_mean_size": 9.9, "mean_absolute_difference_in_changes_between_members_as_percent_of_their_mean_size": 27.6}}}]}